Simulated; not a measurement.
{"material": "amorphous Ti₀.₈Ga₀.₂O₁.₉ on 4H-SiC", "family": "amorphous insulators on GaN and silicon carbide", "design": {"channel": "4H-SiC", "host": "Ti", "guest": "Ga", "share": 0.2, "nitrogen": 0}, "what": "one periodic stack of amorphous Ti₀.₈Ga₀.₂O₁.₉ and 4H-SiC(0001), with two interfaces", "formula": "Ga6Ti24C120H24O69Si120", "method": "Quenched from the melt with the learned potential PET-MAD, and partly relaxed in r²SCAN with the channel's inner planes held. The barriers use this stack's line-up, HSE06 edges for the channel, and dielectric-dependent PBE0 edges for the vibrating glass. The channel is two mirrored halves, whose backs are capped with hydrogen and face each other across a gap.", "check_against_measurements": {"summary": "Barriers for holes were compared with 18 photoemission values from three groups, mostly of simple oxides on GaN. A change of insulator within one group's values was 0.63 eV off, against 1.03 eV for predicting no change, but among the metal oxides alone it was hardly better than predicting no change. Barriers for electrons failed the same check (1.6 eV off, no better than no change), and oxynitrides, the interface's own dipole and the other properties are unchecked.", "properties": {"barrier for holes": {"bar": "missed, with an error in a change of 0.63 eV, where 0.5 was allowed and predicting no change gives 1.03", "least_change_taken_as_resolved": "0.65 eV"}}, "failed": {"barrier for electrons": "an error in a change of 1.63 eV, against a bar of 0.50 and 1.60 for predicting no change"}}, "known_limit": "Against 12 measured cases on GaN and SiC, ten of this method's conduction edges were within about 0.8 eV, as often high as low. MgO's was about 3 eV too low, and that of an oxide of Al and Ti 1.5 eV too high. So a change in the barrier for electrons between insulators was no better than predicting none.", "caveats": ["By our own rule, a cell is partly crystallised if its cations' strongest Bragg peak is over half a perfect crystal's. Glassy ones have 0.15 to 0.4 of it, and some lie between.", "The hybrid's gaps of these glasses can miss those of real films by about 2 eV either way. Silica's is 9.9 eV against a measured 8.9 (Afanas'ev and Stesmans, 2000), and MgO's barriers on GaN are 2.3 eV for holes and 0.1 for electrons, against a measured 1.2 and 2.8 (Supardan and colleagues, 2019)."], "quench_ps": 13.8, "partly_crystallised": false, "strongest_bragg_peak_of_the_cations": 0.367, "barriers_ev": {"electrons": -0.448, "holes": 2.144}, "r2scan_gap_at_one_k_point_ev": 1.834, "largest_force_left_ev_angstrom": 0.089, "structure_from_learned_potential": {"lattice_angstrom": [[9.228, 5.328, 0.0], [-9.228, 5.328, 0.0], [0.0, 0.0, 42.781]], "sites_fractional": [["Si", 0.9983, 0.5004, 0.6401], ["Si", 0.1652, 0.8356, 0.6398], ["Si", 0.9982, 0.0005, 0.6402], ["Si", 0.1648, 0.3377, 0.6404], ["Si", 0.336, 0.6689, 0.6398], ["Si", 0.3334, 0.1655, 0.6418], ["Si", 0.4962, 0.4973, 0.6402], ["Si", 0.6644, 0.8356, 0.6403], ["Si", 0.4963, 0.9979, 0.6417], ["Si", 0.6608, 0.3345, 0.6423], ["Si", 0.8329, 0.6687, 0.6397], ["Si", 0.8372, 0.1733, 0.6425], ["C", 0.1666, 0.6687, 0.6264], ["C", 0.3327, 0.0008, 0.6259], ["C", 0.1668, 0.1684, 0.6273], ["C", 0.3329, 0.501, 0.6252], ["C", 0.4998, 0.8362, 0.6249], ["C", 0.4965, 0.3321, 0.6255], ["C", 0.6642, 0.6667, 0.6266], ["C", 0.8328, 0.0032, 0.6267], ["C", 0.6654, 0.1677, 0.6283], ["C", 0.8299, 0.4996, 0.6265], ["C", 0.9993, 0.8348, 0.6248], ["C", 0.9993, 0.3353, 0.6249], ["Si", 0.1667, 0.667, 0.5819], ["Si", 0.3335, 0.0003, 0.5819], ["Si", 0.167, 0.1671, 0.5824], ["Si", 0.3332, 0.5, 0.5816], ["Si", 0.5, 0.8341, 0.5815], ["Si", 0.4992, 0.3328, 0.5818], ["Si", 0.6659, 0.6665, 0.582], ["Si", 0.8333, 0.001, 0.5822], ["Si", 0.6665, 0.1669, 0.5829], ["Si", 0.8323, 0.4994, 0.5821], ["Si", 0.0, 0.8336, 0.5813], ["Si", 0.9997, 0.3334, 0.5816], ["C", 0.1667, 0.5, 0.5671], ["C", 0.3333, 0.8333, 0.5671], ["C", 0.1667, 1.0, 0.5671], ["C", 0.3333, 0.3333, 0.5671], ["C", 0.5, 0.6667, 0.5671], ["C", 0.5, 0.1667, 0.5671], ["C", 0.6667, 0.5, 0.5671], ["C", 0.8333, 0.8333, 0.5671], ["C", 0.6667, 1.0, 0.5671], ["C", 0.8333, 0.3333, 0.5671], ["C", 0.0, 0.6667, 0.5671], ["C", 0.0, 0.1667, 0.5671], ["Si", 0.1667, 0.5, 0.5229], ["Si", 0.3333, 0.8333, 0.5229], ["Si", 0.1667, 1.0, 0.5229], ["Si", 0.3333, 0.3333, 0.5229], ["Si", 0.5, 0.6667, 0.5229], ["Si", 0.5, 0.1667, 0.5229], ["Si", 0.6667, 0.5, 0.5229], ["Si", 0.8333, 0.8333, 0.5229], ["Si", 0.6667, 1.0, 0.5229], ["Si", 0.8333, 0.3333, 0.5229], ["Si", 0.0, 0.6667, 0.5229], ["Si", 0.0, 0.1667, 0.5229], ["C", 0.1667, 0.6667, 0.5081], ["C", 0.3333, 0.0, 0.5081], ["C", 0.1667, 0.1667, 0.5081], ["C", 0.3333, 0.5, 0.5081], ["C", 0.5, 0.8333, 0.5081], ["C", 0.5, 0.3333, 0.5081], ["C", 0.6667, 0.6667, 0.5081], ["C", 0.8333, 0.0, 0.5081], ["C", 0.6667, 0.1667, 0.5081], ["C", 0.8333, 0.5, 0.5081], ["C", 0.0, 0.8333, 0.5081], ["C", 0.0, 0.3333, 0.5081], ["Si", 0.1667, 0.6667, 0.464], ["Si", 0.3333, 0.0, 0.464], ["Si", 0.1667, 0.1667, 0.464], ["Si", 0.3333, 0.5, 0.464], ["Si", 0.5, 0.8333, 0.464], ["Si", 0.5, 0.3333, 0.464], ["Si", 0.6667, 0.6667, 0.464], ["Si", 0.8333, 0.0, 0.464], ["Si", 0.6667, 0.1667, 0.464], ["Si", 0.8333, 0.5, 0.464], ["Si", 0.0, 0.8333, 0.464], ["Si", 0.0, 0.3333, 0.464], ["C", 1.0, 0.5, 0.4494], ["C", 0.1667, 0.8333, 0.4494], ["C", 0.0, 0.0, 0.4494], ["C", 0.1667, 0.3333, 0.4494], ["C", 0.3333, 0.6667, 0.4494], ["C", 0.3333, 0.1667, 0.4494], ["C", 0.5, 0.5, 0.4494], ["C", 0.6667, 0.8333, 0.4494], ["C", 0.5, 1.0, 0.4494], ["C", 0.6667, 0.3333, 0.4494], ["C", 0.8333, 0.6667, 0.4494], ["C", 0.8333, 0.1667, 0.4494], ["Si", 1.0, 0.5, 0.4052], ["Si", 0.1667, 0.8333, 0.4052], ["Si", 0.0, 0.0, 0.4052], ["Si", 0.1667, 0.3333, 0.4052], ["Si", 0.3333, 0.6667, 0.4052], ["Si", 0.3333, 0.1667, 0.4052], ["Si", 0.5, 0.5, 0.4052], ["Si", 0.6667, 0.8333, 0.4052], ["Si", 0.5, 1.0, 0.4052], ["Si", 0.6667, 0.3333, 0.4052], ["Si", 0.8333, 0.6667, 0.4052], ["Si", 0.8333, 0.1667, 0.4052], ["C", 0.1667, 0.6667, 0.3904], ["C", 0.3333, 0.0, 0.3904], ["C", 0.1667, 0.1667, 0.3904], ["C", 0.3333, 0.5, 0.3904], ["C", 0.5, 0.8333, 0.3904], ["C", 0.5, 0.3333, 0.3904], ["C", 0.6667, 0.6667, 0.3904], ["C", 0.8333, 0.0, 0.3904], ["C", 0.6667, 0.1667, 0.3904], ["C", 0.8333, 0.5, 0.3904], ["C", 0.0, 0.8333, 0.3904], ["C", 0.0, 0.3333, 0.3904], ["H", 0.1667, 0.6667, 0.3654], ["H", 0.3333, 0.0, 0.3654], ["H", 0.1667, 0.1667, 0.3654], ["H", 0.3333, 0.5, 0.3654], ["H", 0.5, 0.8333, 0.3654], ["H", 0.5, 0.3333, 0.3654], ["H", 0.6667, 0.6667, 0.3654], ["H", 0.8333, 0.0, 0.3654], ["H", 0.6667, 0.1667, 0.3654], ["H", 0.8333, 0.5, 0.3654], ["H", 0.0, 0.8333, 0.3654], ["H", 0.0, 0.3333, 0.3654], ["Si", 0.0001, 0.5041, 0.9988], ["Si", 0.1637, 0.8342, 0.9999], ["Si", 0.9987, 0.0023, 0.0003], ["Si", 0.1656, 0.3398, 0.999], ["Si", 0.3345, 0.6706, 0.0024], ["Si", 0.3348, 0.1705, 0.9991], ["Si", 0.5027, 0.505, 0.9996], ["Si", 0.6652, 0.8364, 0.9997], ["Si", 0.5025, 0.0047, 0.9994], ["Si", 0.6673, 0.3367, 0.9998], ["Si", 0.8352, 0.6691, 0.0003], ["Si", 0.8306, 0.1672, 0.9995], ["C", 0.1661, 0.6686, 0.015], ["C", 0.333, 0.0019, 0.0133], ["C", 0.1671, 0.1714, 0.0133], ["C", 0.3348, 0.5023, 0.0147], ["C", 0.5004, 0.8372, 0.0152], ["C", 0.4998, 0.3369, 0.0144], ["C", 0.6685, 0.6708, 0.0143], ["C", 0.832, 0.0016, 0.0146], ["C", 0.6666, 0.17, 0.0148], ["C", 0.8351, 0.5029, 0.0148], ["C", 0.9995, 0.8361, 0.015], ["C", 0.9979, 0.3357, 0.0137], ["Si", 0.1661, 0.6668, 0.059], ["Si", 0.3334, 0.0004, 0.0583], ["Si", 0.1669, 0.1679, 0.0582], ["Si", 0.3337, 0.4999, 0.0589], ["Si", 0.5004, 0.8343, 0.0591], ["Si", 0.4999, 0.334, 0.0585], ["Si", 0.6671, 0.6674, 0.0587], ["Si", 0.8328, 0.0, 0.0587], ["Si", 0.6668, 0.1673, 0.0587], ["Si", 0.8339, 0.5003, 0.0587], ["Si", 0.9997, 0.8336, 0.0589], ["Si", 0.9993, 0.3338, 0.0583], ["C", 0.1667, 0.5, 0.0734], ["C", 0.3333, 0.8333, 0.0734], ["C", 0.1667, 1.0, 0.0734], ["C", 0.3333, 0.3333, 0.0734], ["C", 0.5, 0.6667, 0.0734], ["C", 0.5, 0.1667, 0.0734], ["C", 0.6667, 0.5, 0.0734], ["C", 0.8333, 0.8333, 0.0734], ["C", 0.6667, 1.0, 0.0734], ["C", 0.8333, 0.3333, 0.0734], ["C", 0.0, 0.6667, 0.0734], ["C", 0.0, 0.1667, 0.0734], ["Si", 0.1667, 0.5, 0.1177], ["Si", 0.3333, 0.8333, 0.1177], ["Si", 0.1667, 1.0, 0.1177], ["Si", 0.3333, 0.3333, 0.1177], ["Si", 0.5, 0.6667, 0.1177], ["Si", 0.5, 0.1667, 0.1177], ["Si", 0.6667, 0.5, 0.1177], ["Si", 0.8333, 0.8333, 0.1177], ["Si", 0.6667, 1.0, 0.1177], ["Si", 0.8333, 0.3333, 0.1177], ["Si", 0.0, 0.6667, 0.1177], ["Si", 0.0, 0.1667, 0.1177], ["C", 0.1667, 0.6667, 0.1325], ["C", 0.3333, 0.0, 0.1325], ["C", 0.1667, 0.1667, 0.1325], ["C", 0.3333, 0.5, 0.1325], ["C", 0.5, 0.8333, 0.1325], ["C", 0.5, 0.3333, 0.1325], ["C", 0.6667, 0.6667, 0.1325], ["C", 0.8333, 0.0, 0.1325], ["C", 0.6667, 0.1667, 0.1325], ["C", 0.8333, 0.5, 0.1325], ["C", 0.0, 0.8333, 0.1325], ["C", 0.0, 0.3333, 0.1325], ["Si", 0.1667, 0.6667, 0.1766], ["Si", 0.3333, 0.0, 0.1766], ["Si", 0.1667, 0.1667, 0.1766], ["Si", 0.3333, 0.5, 0.1766], ["Si", 0.5, 0.8333, 0.1766], ["Si", 0.5, 0.3333, 0.1766], ["Si", 0.6667, 0.6667, 0.1766], ["Si", 0.8333, 0.0, 0.1766], ["Si", 0.6667, 0.1667, 0.1766], ["Si", 0.8333, 0.5, 0.1766], ["Si", 0.0, 0.8333, 0.1766], ["Si", 0.0, 0.3333, 0.1766], ["C", 1.0, 0.5, 0.1912], ["C", 0.1667, 0.8333, 0.1912], ["C", 0.0, 0.0, 0.1912], ["C", 0.1667, 0.3333, 0.1912], ["C", 0.3333, 0.6667, 0.1912], ["C", 0.3333, 0.1667, 0.1912], ["C", 0.5, 0.5, 0.1912], ["C", 0.6667, 0.8333, 0.1912], ["C", 0.5, 1.0, 0.1912], ["C", 0.6667, 0.3333, 0.1912], ["C", 0.8333, 0.6667, 0.1912], ["C", 0.8333, 0.1667, 0.1912], ["Si", 1.0, 0.5, 0.2354], ["Si", 0.1667, 0.8333, 0.2354], ["Si", 0.0, 0.0, 0.2354], ["Si", 0.1667, 0.3333, 0.2354], ["Si", 0.3333, 0.6667, 0.2354], ["Si", 0.3333, 0.1667, 0.2354], ["Si", 0.5, 0.5, 0.2354], ["Si", 0.6667, 0.8333, 0.2354], ["Si", 0.5, 1.0, 0.2354], ["Si", 0.6667, 0.3333, 0.2354], ["Si", 0.8333, 0.6667, 0.2354], ["Si", 0.8333, 0.1667, 0.2354], ["C", 0.1667, 0.6667, 0.2502], ["C", 0.3333, 0.0, 0.2502], ["C", 0.1667, 0.1667, 0.2502], ["C", 0.3333, 0.5, 0.2502], ["C", 0.5, 0.8333, 0.2502], ["C", 0.5, 0.3333, 0.2502], ["C", 0.6667, 0.6667, 0.2502], ["C", 0.8333, 0.0, 0.2502], ["C", 0.6667, 0.1667, 0.2502], ["C", 0.8333, 0.5, 0.2502], ["C", 0.0, 0.8333, 0.2502], ["C", 0.0, 0.3333, 0.2502], ["H", 0.1667, 0.6667, 0.2752], ["H", 0.3333, 0.0, 0.2752], ["H", 0.1667, 0.1667, 0.2752], ["H", 0.3333, 0.5, 0.2752], ["H", 0.5, 0.8333, 0.2752], ["H", 0.5, 0.3333, 0.2752], ["H", 0.6667, 0.6667, 0.2752], ["H", 0.8333, 0.0, 0.2752], ["H", 0.6667, 0.1667, 0.2752], ["H", 0.8333, 0.5, 0.2752], ["H", 0.0, 0.8333, 0.2752], ["H", 0.0, 0.3333, 0.2752], ["Ti", 0.6666, 0.0201, 0.9358], ["Ti", 0.7889, 0.332, 0.8252], ["O", 0.8731, 0.3782, 0.7357], ["O", 0.1383, 0.8653, 0.8501], ["O", 0.0045, 0.8378, 0.9111], ["O", 0.8448, 0.501, 0.8466], ["O", 0.6334, 0.3388, 0.6799], ["Ti", 0.9552, 0.1698, 0.8164], ["O", 0.8367, 0.6581, 0.9617], ["O", 0.397, 0.91, 0.8544], ["O", 0.6161, 0.264, 0.8531], ["O", 0.5208, 0.011, 0.9614], ["O", 0.1149, 0.8507, 0.7951], ["O", 0.1599, 0.8491, 0.6786], ["O", 0.1485, 0.9287, 0.7325], ["O", 0.4749, 0.9757, 0.6801], ["O", 0.4644, 0.6755, 0.7298], ["O", 0.7694, 0.1534, 0.8339], ["Ti", 0.8054, 0.4851, 0.7529], ["Ga", 0.4277, 0.1039, 0.8555], ["O", 0.5238, 0.3555, 0.9078], ["Ti", 0.9837, 0.7942, 0.7636], ["Ti", 0.503, 0.6817, 0.9313], ["O", 0.3676, 0.043, 0.9001], ["O", 0.5866, 0.5233, 0.8528], ["Ti", 0.8516, 0.0274, 0.7455], ["O", 0.3366, 0.6651, 0.9636], ["Ti", 0.0088, 0.6958, 0.9324], ["O", 0.4123, 0.0637, 0.8057], ["O", 0.9466, 0.6626, 0.7326], ["O", 0.1684, 0.6862, 0.9114], ["O", 0.9578, 0.1036, 0.8538], ["O", 0.1647, 0.3574, 0.6782], ["Ti", 0.983, 0.7184, 0.8328], ["Ti", 0.6793, 0.7147, 0.8655], ["O", 0.307, 0.7326, 0.7927], ["O", 0.4367, 0.152, 0.7366], ["O", 0.6996, 0.3212, 0.7875], ["O", 0.3408, 0.1734, 0.9608], ["Ti", 0.4886, 0.3282, 0.7072], ["Ga", 0.3319, 0.5055, 0.7014], ["O", 0.0096, 0.2103, 0.7375], ["O", 0.3356, 0.3546, 0.728], ["Ti", 0.9964, 0.0004, 0.9206], ["O", 0.6735, 0.9805, 0.7323], ["Ti", 0.1917, 0.529, 0.9381], ["O", 0.1396, 0.8189, 0.9621], ["O", 0.331, 0.5448, 0.9123], ["O", 0.648, 0.8369, 0.9612], ["Ti", 0.7638, 0.0402, 0.8703], ["Ti", 0.1861, 0.5288, 0.8154], ["Ti", 0.5276, 0.8456, 0.7068], ["O", 0.6814, 0.1107, 0.8983], ["Ti", 0.3159, 0.9746, 0.7117], ["O", 0.4927, 0.8364, 0.9138], ["Ga", 0.1914, 0.3215, 0.7564], ["O", 0.8627, 0.1998, 0.6801], ["O", 0.8237, 0.987, 0.9082], ["O", 0.9952, 0.9854, 0.6786], ["O", 0.1459, 0.2244, 0.7989], ["O", 0.018, 0.5237, 0.96], ["Ti", 0.6717, 0.4379, 0.875], ["O", 0.1693, 0.1565, 0.9102], ["Ti", 0.4956, 0.2156, 0.7782], ["O", 0.8917, 0.8769, 0.7389], ["O", 0.6404, 0.6739, 0.9076], ["O", 0.3455, 0.1574, 0.6805], ["Ga", 0.6678, 0.4934, 0.9402], ["O", 0.2614, 0.4916, 0.7792], ["O", 0.1249, 0.6468, 0.8331], ["O", 0.3516, 0.8434, 0.7304], ["O", 0.1655, 0.3698, 0.9612], ["O", 0.2709, 0.4602, 0.8415], ["O", 0.9942, 0.0013, 0.9623], ["O", 0.654, 0.8408, 0.6781], ["O", 0.5203, 0.5244, 0.9608], ["O", 0.6662, 0.3452, 0.9623], ["O", 0.1744, 0.5016, 0.7262], ["Ti", 0.2715, 0.8536, 0.8187], ["Ti", 0.9905, 0.3621, 0.7059], ["O", 0.8516, 0.03, 0.7874], ["O", 0.3568, 0.6718, 0.6774], ["O", 0.3286, 0.2075, 0.853], ["Ti", 0.3499, 0.1893, 0.919], ["Ga", 0.3378, 0.8505, 0.8967], ["Ga", 0.3059, 0.6604, 0.7523], ["O", 0.4345, 0.3314, 0.7933], ["O", 0.8149, 0.1493, 0.9615], ["O", 0.628, 0.43, 0.7386], ["O", 0.4783, 0.4772, 0.6789], ["Ti", 0.9869, 0.8354, 0.7004], ["O", 0.9955, 0.4944, 0.678], ["O", 0.9866, 0.3707, 0.8119], ["O", 0.8546, 0.765, 0.8511], ["Ti", 0.3147, 0.3223, 0.8255], ["O", 0.6461, 0.8599, 0.8547], ["O", 0.8484, 0.687, 0.6776], ["O", 0.8678, 0.6311, 0.7882], ["O", 0.806, 0.535, 0.9075]]}, "structure_after_r2scan": {"lattice_angstrom": [[9.228, 5.328, 0.0], [-9.228, 5.328, 0.0], [0.0, 0.0, 42.781]], "sites_fractional": [["Si", 0.9988, 0.4971, 0.6403], ["Si", 0.1655, 0.8322, 0.6396], ["Si", 0.9984, 0.9972, 0.6404], ["Si", 0.1648, 0.3338, 0.6402], ["Si", 0.3364, 0.665, 0.64], ["Si", 0.3337, 0.162, 0.6416], ["Si", 0.4968, 0.4935, 0.6401], ["Si", 0.6649, 0.8323, 0.64], ["Si", 0.4962, 0.9937, 0.6417], ["Si", 0.6614, 0.3315, 0.642], ["Si", 0.8332, 0.6657, 0.6397], ["Si", 0.8372, 0.1693, 0.6421], ["C", 0.167, 0.6654, 0.6267], ["C", 0.333, 0.9975, 0.626], ["C", 0.1668, 0.1652, 0.6275], ["C", 0.3331, 0.4976, 0.6253], ["C", 0.4998, 0.8326, 0.6251], ["C", 0.4971, 0.3291, 0.6255], ["C", 0.6645, 0.6637, 0.6266], ["C", 0.8332, 0.0001, 0.6267], ["C", 0.6653, 0.1644, 0.6285], ["C", 0.8309, 0.4971, 0.6267], ["C", 0.9995, 0.8321, 0.6249], ["C", 0.9994, 0.3325, 0.6249], ["Si", 0.1668, 0.6664, 0.582], ["Si", 0.3335, 0.9997, 0.5818], ["Si", 0.1669, 0.1665, 0.5823], ["Si", 0.3333, 0.4995, 0.5816], ["Si", 0.4999, 0.8335, 0.5815], ["Si", 0.4992, 0.3323, 0.5817], ["Si", 0.6659, 0.6659, 0.582], ["Si", 0.8334, 0.0004, 0.5821], ["Si", 0.6664, 0.1661, 0.5828], ["Si", 0.8325, 0.499, 0.5821], ["Si", 1.0, 0.8332, 0.5813], ["Si", 0.9997, 0.333, 0.5815], ["C", 0.1667, 0.5, 0.5671], ["C", 0.3333, 0.8333, 0.5671], ["C", 0.1667, 1.0, 0.5671], ["C", 0.3333, 0.3333, 0.5671], ["C", 0.5, 0.6667, 0.5671], ["C", 0.5, 0.1667, 0.5671], ["C", 0.6667, 0.5, 0.5671], ["C", 0.8333, 0.8333, 0.5671], ["C", 0.6667, 1.0, 0.5671], ["C", 0.8333, 0.3333, 0.5671], ["C", 0.0, 0.6667, 0.5671], ["C", 0.0, 0.1667, 0.5671], ["Si", 0.1667, 0.5, 0.5229], ["Si", 0.3333, 0.8333, 0.5229], ["Si", 0.1667, 1.0, 0.5229], ["Si", 0.3333, 0.3333, 0.5229], ["Si", 0.5, 0.6667, 0.5229], ["Si", 0.5, 0.1667, 0.5229], ["Si", 0.6667, 0.5, 0.5229], ["Si", 0.8333, 0.8333, 0.5229], ["Si", 0.6667, 1.0, 0.5229], ["Si", 0.8333, 0.3333, 0.5229], ["Si", 0.0, 0.6667, 0.5229], ["Si", 0.0, 0.1667, 0.5229], ["C", 0.1667, 0.6667, 0.5081], ["C", 0.3333, 0.0, 0.5081], ["C", 0.1667, 0.1667, 0.5081], ["C", 0.3333, 0.5, 0.5081], ["C", 0.5, 0.8333, 0.5081], ["C", 0.5, 0.3333, 0.5081], ["C", 0.6667, 0.6667, 0.5081], ["C", 0.8333, 0.0, 0.5081], ["C", 0.6667, 0.1667, 0.5081], ["C", 0.8333, 0.5, 0.5081], ["C", 0.0, 0.8333, 0.5081], ["C", 0.0, 0.3333, 0.5081], ["Si", 0.1667, 0.6667, 0.464], ["Si", 0.3333, 0.0, 0.464], ["Si", 0.1667, 0.1667, 0.464], ["Si", 0.3333, 0.5, 0.464], ["Si", 0.5, 0.8333, 0.464], ["Si", 0.5, 0.3333, 0.464], ["Si", 0.6667, 0.6667, 0.464], ["Si", 0.8333, 0.0, 0.464], ["Si", 0.6667, 0.1667, 0.464], ["Si", 0.8333, 0.5, 0.464], ["Si", 0.0, 0.8333, 0.464], ["Si", 0.0, 0.3333, 0.464], ["C", 1.0, 0.5, 0.4494], ["C", 0.1667, 0.8333, 0.4494], ["C", 0.0, 0.0, 0.4494], ["C", 0.1667, 0.3333, 0.4494], ["C", 0.3333, 0.6667, 0.4494], ["C", 0.3333, 0.1667, 0.4494], ["C", 0.5, 0.5, 0.4494], ["C", 0.6667, 0.8333, 0.4494], ["C", 0.5, 1.0, 0.4494], ["C", 0.6667, 0.3333, 0.4494], ["C", 0.8333, 0.6667, 0.4494], ["C", 0.8333, 0.1667, 0.4494], ["Si", 1.0, 0.5, 0.4052], ["Si", 0.1667, 0.8333, 0.4052], ["Si", 0.0, 0.0, 0.4052], ["Si", 0.1667, 0.3333, 0.4052], ["Si", 0.3333, 0.6667, 0.4052], ["Si", 0.3333, 0.1667, 0.4052], ["Si", 0.5, 0.5, 0.4052], ["Si", 0.6667, 0.8333, 0.4052], ["Si", 0.5, 1.0, 0.4052], ["Si", 0.6667, 0.3333, 0.4052], ["Si", 0.8333, 0.6667, 0.4052], ["Si", 0.8333, 0.1667, 0.4052], ["C", 0.1667, 0.6667, 0.3904], ["C", 0.3333, 0.0, 0.3904], ["C", 0.1667, 0.1667, 0.3904], ["C", 0.3333, 0.5, 0.3904], ["C", 0.5, 0.8333, 0.3904], ["C", 0.5, 0.3333, 0.3904], ["C", 0.6667, 0.6667, 0.3904], ["C", 0.8333, 0.0, 0.3904], ["C", 0.6667, 0.1667, 0.3904], ["C", 0.8333, 0.5, 0.3904], ["C", 0.0, 0.8333, 0.3904], ["C", 0.0, 0.3333, 0.3904], ["H", 0.1667, 0.6667, 0.3654], ["H", 0.3333, 0.0, 0.3654], ["H", 0.1667, 0.1667, 0.3654], ["H", 0.3333, 0.5, 0.3654], ["H", 0.5, 0.8333, 0.3654], ["H", 0.5, 0.3333, 0.3654], ["H", 0.6667, 0.6667, 0.3654], ["H", 0.8333, 0.0, 0.3654], ["H", 0.6667, 0.1667, 0.3654], ["H", 0.8333, 0.5, 0.3654], ["H", 0.0, 0.8333, 0.3654], ["H", 0.0, 0.3333, 0.3654], ["Si", 0.0006, 0.5022, 0.9992], ["Si", 0.1645, 0.8326, 0.0003], ["Si", 0.9996, 0.0006, 0.0003], ["Si", 0.1658, 0.3374, 0.9994], ["Si", 0.335, 0.6685, 0.0025], ["Si", 0.3354, 0.1686, 0.9993], ["Si", 0.5028, 0.5029, 0.9999], ["Si", 0.6657, 0.8344, 0.9999], ["Si", 0.5029, 0.003, 0.9994], ["Si", 0.6678, 0.3357, 0.9997], ["Si", 0.8357, 0.6672, 0.0002], ["Si", 0.8309, 0.1654, 0.9996], ["C", 0.1671, 0.6673, 0.015], ["C", 0.3336, 0.0004, 0.0134], ["C", 0.1677, 0.1697, 0.0133], ["C", 0.3349, 0.5006, 0.0148], ["C", 0.5008, 0.8356, 0.0151], ["C", 0.5002, 0.3352, 0.0144], ["C", 0.6689, 0.6691, 0.0143], ["C", 0.8329, 0.0001, 0.0145], ["C", 0.6671, 0.1689, 0.0146], ["C", 0.8355, 0.5014, 0.0148], ["C", 1.0, 0.8347, 0.0149], ["C", 0.998, 0.3337, 0.0137], ["Si", 0.1663, 0.6666, 0.059], ["Si", 0.3335, 0.9999, 0.0583], ["Si", 0.167, 0.1675, 0.0583], ["Si", 0.3337, 0.4994, 0.0589], ["Si", 0.5003, 0.834, 0.059], ["Si", 0.4998, 0.3336, 0.0586], ["Si", 0.6673, 0.6672, 0.0587], ["Si", 0.8329, 0.9997, 0.0587], ["Si", 0.6668, 0.1672, 0.0586], ["Si", 0.834, 0.4999, 0.0587], ["Si", 0.9996, 0.8332, 0.0589], ["Si", 0.9991, 0.3333, 0.0584], ["C", 0.1667, 0.5, 0.0734], ["C", 0.3333, 0.8333, 0.0734], ["C", 0.1667, 1.0, 0.0734], ["C", 0.3333, 0.3333, 0.0734], ["C", 0.5, 0.6667, 0.0734], ["C", 0.5, 0.1667, 0.0734], ["C", 0.6667, 0.5, 0.0734], ["C", 0.8333, 0.8333, 0.0734], ["C", 0.6667, 1.0, 0.0734], ["C", 0.8333, 0.3333, 0.0734], ["C", 0.0, 0.6667, 0.0734], ["C", 0.0, 0.1667, 0.0734], ["Si", 0.1667, 0.5, 0.1177], ["Si", 0.3333, 0.8333, 0.1177], ["Si", 0.1667, 1.0, 0.1177], ["Si", 0.3333, 0.3333, 0.1177], ["Si", 0.5, 0.6667, 0.1177], ["Si", 0.5, 0.1667, 0.1177], ["Si", 0.6667, 0.5, 0.1177], ["Si", 0.8333, 0.8333, 0.1177], ["Si", 0.6667, 1.0, 0.1177], ["Si", 0.8333, 0.3333, 0.1177], ["Si", 0.0, 0.6667, 0.1177], ["Si", 0.0, 0.1667, 0.1177], ["C", 0.1667, 0.6667, 0.1325], ["C", 0.3333, 0.0, 0.1325], ["C", 0.1667, 0.1667, 0.1325], ["C", 0.3333, 0.5, 0.1325], ["C", 0.5, 0.8333, 0.1325], ["C", 0.5, 0.3333, 0.1325], ["C", 0.6667, 0.6667, 0.1325], ["C", 0.8333, 0.0, 0.1325], ["C", 0.6667, 0.1667, 0.1325], ["C", 0.8333, 0.5, 0.1325], ["C", 0.0, 0.8333, 0.1325], ["C", 0.0, 0.3333, 0.1325], ["Si", 0.1667, 0.6667, 0.1766], ["Si", 0.3333, 0.0, 0.1766], ["Si", 0.1667, 0.1667, 0.1766], ["Si", 0.3333, 0.5, 0.1766], ["Si", 0.5, 0.8333, 0.1766], ["Si", 0.5, 0.3333, 0.1766], ["Si", 0.6667, 0.6667, 0.1766], ["Si", 0.8333, 0.0, 0.1766], ["Si", 0.6667, 0.1667, 0.1766], ["Si", 0.8333, 0.5, 0.1766], ["Si", 0.0, 0.8333, 0.1766], ["Si", 0.0, 0.3333, 0.1766], ["C", 1.0, 0.5, 0.1912], ["C", 0.1667, 0.8333, 0.1912], ["C", 0.0, 0.0, 0.1912], ["C", 0.1667, 0.3333, 0.1912], ["C", 0.3333, 0.6667, 0.1912], ["C", 0.3333, 0.1667, 0.1912], ["C", 0.5, 0.5, 0.1912], ["C", 0.6667, 0.8333, 0.1912], ["C", 0.5, 1.0, 0.1912], ["C", 0.6667, 0.3333, 0.1912], ["C", 0.8333, 0.6667, 0.1912], ["C", 0.8333, 0.1667, 0.1912], ["Si", 1.0, 0.5, 0.2354], ["Si", 0.1667, 0.8333, 0.2354], ["Si", 0.0, 0.0, 0.2354], ["Si", 0.1667, 0.3333, 0.2354], ["Si", 0.3333, 0.6667, 0.2354], ["Si", 0.3333, 0.1667, 0.2354], ["Si", 0.5, 0.5, 0.2354], ["Si", 0.6667, 0.8333, 0.2354], ["Si", 0.5, 1.0, 0.2354], ["Si", 0.6667, 0.3333, 0.2354], ["Si", 0.8333, 0.6667, 0.2354], ["Si", 0.8333, 0.1667, 0.2354], ["C", 0.1667, 0.6667, 0.2502], ["C", 0.3333, 0.0, 0.2502], ["C", 0.1667, 0.1667, 0.2502], ["C", 0.3333, 0.5, 0.2502], ["C", 0.5, 0.8333, 0.2502], ["C", 0.5, 0.3333, 0.2502], ["C", 0.6667, 0.6667, 0.2502], ["C", 0.8333, 0.0, 0.2502], ["C", 0.6667, 0.1667, 0.2502], ["C", 0.8333, 0.5, 0.2502], ["C", 0.0, 0.8333, 0.2502], ["C", 0.0, 0.3333, 0.2502], ["H", 0.1667, 0.6667, 0.2752], ["H", 0.3333, 0.0, 0.2752], ["H", 0.1667, 0.1667, 0.2752], ["H", 0.3333, 0.5, 0.2752], ["H", 0.5, 0.8333, 0.2752], ["H", 0.5, 0.3333, 0.2752], ["H", 0.6667, 0.6667, 0.2752], ["H", 0.8333, 0.0, 0.2752], ["H", 0.6667, 0.1667, 0.2752], ["H", 0.8333, 0.5, 0.2752], ["H", 0.0, 0.8333, 0.2752], ["H", 0.0, 0.3333, 0.2752], ["Ti", 0.6674, 0.0126, 0.9366], ["Ti", 0.7919, 0.3147, 0.8253], ["O", 0.8798, 0.3647, 0.7365], ["O", 0.1451, 0.8503, 0.8497], ["O", 0.0086, 0.8324, 0.911], ["O", 0.8515, 0.4842, 0.8471], ["O", 0.6353, 0.3333, 0.6798], ["Ti", 0.9573, 0.1528, 0.8164], ["O", 0.8391, 0.656, 0.9616], ["O", 0.4024, 0.8985, 0.8546], ["O", 0.62, 0.2497, 0.8531], ["O", 0.5212, 0.0067, 0.9613], ["O", 0.1157, 0.83, 0.7952], ["O", 0.1601, 0.8433, 0.6786], ["O", 0.1461, 0.9097, 0.733], ["O", 0.4736, 0.9669, 0.6804], ["O", 0.469, 0.6655, 0.7297], ["O", 0.7711, 0.1361, 0.8339], ["Ti", 0.8066, 0.467, 0.7531], ["Ga", 0.4317, 0.0909, 0.8552], ["O", 0.5277, 0.3463, 0.9078], ["Ti", 0.9842, 0.7763, 0.7632], ["Ti", 0.5031, 0.673, 0.9318], ["O", 0.3718, 0.0337, 0.9001], ["O", 0.599, 0.5146, 0.8541], ["Ti", 0.8518, 0.0128, 0.7458], ["O", 0.3375, 0.6598, 0.9635], ["Ti", 0.013, 0.6914, 0.9333], ["O", 0.4161, 0.049, 0.8052], ["O", 0.9416, 0.6449, 0.7324], ["O", 0.1703, 0.6793, 0.9117], ["O", 0.9601, 0.0883, 0.854], ["O", 0.164, 0.351, 0.6783], ["Ti", 0.9883, 0.7, 0.8325], ["Ti", 0.6925, 0.7042, 0.8674], ["O", 0.309, 0.7159, 0.7928], ["O", 0.4346, 0.1351, 0.736], ["O", 0.7025, 0.302, 0.7877], ["O", 0.3424, 0.168, 0.961], ["Ti", 0.4878, 0.3148, 0.7067], ["Ga", 0.3355, 0.4971, 0.701], ["O", 0.0091, 0.1936, 0.7373], ["O", 0.3388, 0.3444, 0.7275], ["Ti", 0.0034, 0.9954, 0.9206], ["O", 0.6741, 0.9688, 0.733], ["Ti", 0.1913, 0.5225, 0.9385], ["O", 0.1425, 0.8165, 0.9623], ["O", 0.3324, 0.5383, 0.9128], ["O", 0.6497, 0.834, 0.9613], ["Ti", 0.7662, 0.0249, 0.8706], ["Ti", 0.1911, 0.5113, 0.8159], ["Ti", 0.5293, 0.8364, 0.7066], ["O", 0.6869, 0.0997, 0.8981], ["Ti", 0.3163, 0.9598, 0.7116], ["O", 0.4952, 0.8281, 0.9137], ["Ga", 0.1916, 0.3123, 0.755], ["O", 0.8633, 0.1917, 0.68], ["O", 0.8282, 0.9759, 0.9083], ["O", 0.9962, 0.9807, 0.679], ["O", 0.1461, 0.2068, 0.7983], ["O", 0.0197, 0.5208, 0.9603], ["Ti", 0.6795, 0.4245, 0.8757], ["O", 0.1768, 0.1506, 0.9096], ["Ti", 0.4998, 0.201, 0.7772], ["O", 0.8913, 0.8612, 0.739], ["O", 0.6455, 0.6629, 0.9094], ["O", 0.3463, 0.1511, 0.6804], ["Ga", 0.6696, 0.4929, 0.9398], ["O", 0.27, 0.4765, 0.7801], ["O", 0.1329, 0.6321, 0.8338], ["O", 0.3525, 0.8298, 0.7305], ["O", 0.1646, 0.3643, 0.9614], ["O", 0.2762, 0.4434, 0.8418], ["O", 0.9977, 0.9982, 0.9622], ["O", 0.6562, 0.8362, 0.6781], ["O", 0.5192, 0.5202, 0.961], ["O", 0.668, 0.3449, 0.9622], ["O", 0.1783, 0.4859, 0.7276], ["Ti", 0.2757, 0.8391, 0.8188], ["Ti", 0.9925, 0.3511, 0.7047], ["O", 0.8518, 0.0117, 0.7877], ["O", 0.358, 0.6645, 0.6778], ["O", 0.3305, 0.1912, 0.8515], ["Ti", 0.3553, 0.1807, 0.9193], ["Ga", 0.3401, 0.8412, 0.8967], ["Ga", 0.3119, 0.647, 0.7529], ["O", 0.4403, 0.3163, 0.7931], ["O", 0.8157, 0.1456, 0.9614], ["O", 0.6258, 0.4043, 0.7399], ["O", 0.4795, 0.4699, 0.6789], ["Ti", 0.9872, 0.83, 0.7002], ["O", 0.9973, 0.4875, 0.6785], ["O", 0.9916, 0.3543, 0.8126], ["O", 0.8651, 0.7519, 0.851], ["Ti", 0.3142, 0.3042, 0.8241], ["O", 0.6514, 0.842, 0.8554], ["O", 0.8482, 0.6814, 0.6779], ["O", 0.8727, 0.6114, 0.7885], ["O", 0.8112, 0.5285, 0.9076]]}, "definitions": "The barrier for holes is the channel's valence edge less the insulator's, and that for electrons is the insulator's conduction edge less the channel's. By our own rule, the glass's valence edge passes over one filled level for every 20 anions, which in oxides usually puts it 0.2 to 0.7 eV under the highest, and with nitrogen can put it further. Its conduction edge passes over up to as many empty levels that are spread over fewer than ten atoms.", "run_times": ["r²SCAN and HSE06 on the channel's crystal (8 atoms): 8 s on 16 vCPUs (Intel Xeon).", "melt, quench and vibrations of the glass with PET-MAD, 6 runs (116 atoms): 2,723 to 2,980 s each on 4 vCPUs (AMD EPYC).", "r²SCAN relaxation of the glass in the DFT code, 6 runs (116 atoms): 163 to 1,344 s each on 16 vCPUs (AMD EPYC).", "levels of the glass in the DFT code, once with HSE06 and twice with dielectric-dependent PBE0, 6 runs (116 atoms): 419 to 991 s each on 16 vCPUs (AMD EPYC, Intel Xeon).", "melt and quench of the insulator on the channel with PET-MAD, 10 runs (267 atoms): 665 to 1,457 s each on 16 vCPUs (AMD EPYC, Intel Xeon).", "r²SCAN relaxation of the stack in the DFT code, 10 runs (363 atoms): 190 to 359 s each on 16 vCPUs (AMD EPYC, Intel Xeon)."]}